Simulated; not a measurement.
{"formula": "Ti6Fe5Pt", "space_group": "Cmmm", "property": "Bader charges", "method": {"name": "r²SCAN, with Bader's analysis of the density", "program": "our DFT code", "known_error": "In our tests on over 100 crystals, our DFT code's and VASP's mean charges of an element differed by 0.01 e in the median, and by about 0.3 e at most, in perchlorates, where our DFT code's match a calculation with all the electrons."}, "notes": ["Sites are numbered by element in the order of the structure's list, and are given only where an element's atoms differ by 0.05 e or more.", "A Bader charge is not an oxidation state: in a salt it's usually smaller, and in an alloy it also counts how the atoms share the space.", "Our own script averages the atoms' charges, and gives any maximum of the density on a bond between two like atoms of a non-metal or metalloid to those atoms.", "Electrons between the atoms, as in an electride, count as an atom's unless the density has a maximum there.", "The values leave out spin–orbit coupling.", "The remaining notes are on the crystal's structure and ground state.", "r²SCAN puts the magnetic metals Cr, Fe and Co too low in energy beside many of their compounds, so one that has been made can seem unstable, most of all where that element is among its competing phases.", "r²SCAN can give a metal moments that are too large, or that the real one lacks, and can choose the wrong order."], "values": {"mean_charges_e": {"Ti": 1.27, "Fe": -1.11, "Pt": -2.11}, "charges_of_unlike_sites_e": {"Fe1": -1.01, "Fe2": -1.29, "Fe3": -0.98}, "mean_basin_volumes_Å3": {"Ti": 10.0, "Fe": 16.6, "Pt": 23.2}}, "structure": {"cell": {"a": 4.281, "b": 12.81, "c": 6.055}, "sites": [["Ti", "4k", 0, 0, 0.2382], ["Ti", "8n", 0, 0.3287, 0.246], ["Fe", "2b", 0.5, 0, 0], ["Fe", "4i", 0, 0.1659, 0], ["Fe", "4j", 0, 0.1657, 0.5], ["Pt", "2c", 0.5, 0, 0.5]], "relaxed_in": "r²SCAN", "starting_structure": "a calculated one from the Alexandria database"}, "ground_state": {"method": "r²SCAN", "program": "our DFT code", "energy_above_hull_meV_per_atom": 17, "magnetic_order": "ferrimagnetic"}, "run_times": {"this_property": ["Our DFT code, r²SCAN single point with Bader charges (12 atoms, 540 k-points, spin-polarised): 72 s on 16 vCPUs (Intel Xeon)."]}}